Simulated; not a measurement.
{"formula": "In2GeS4", "space_group": "Pnma", "property": "self-trapping of a carrier as a small polaron", "of": {"carrier": "hole"}, "method": {"name": "r²SCAN supercell at one k-point, searched from several distortions in PBEsol, with the carrier's self-interaction avoided by taking its energy from an orbital of the distorted, neutral cell and its forces from a run with a twentieth of it, and corrected for the cell's size", "program": "VASP 6.6.1, with our DFT code for the permittivities, and pydefect 0.10.1 for the correction", "known_error": "In 34 cases in oxides and halides, of which only three were free holes, it agreed with measurement on whether a carrier traps itself."}, "notes": ["A starting distortion around a single atom was calculated for S and Ge, and for no other element. A lower state may have been missed, since the starting structures covered three of the four sites of S.", "Only a few of the crystal's bonds and sites were distorted, so a trap elsewhere isn't ruled out."], "structure": {"cell": {"a": 12.707, "b": 3.891, "c": 12.839}, "sites": [["In", "4c", 0.0711, 0.25, 0.0955], ["In", "4c", 0.1247, 0.25, 0.6371], ["Ge", "4c", 0.3189, 0.25, 0.8662], ["S", "4c", 0.0889, 0.25, 0.4478], ["S", "4c", 0.265, 0.25, 0.1877], ["S", "4c", 0.3803, 0.25, 0.4741], ["S", "4c", 0.4673, 0.25, 0.7421]], "relaxed_in": "r²SCAN", "starting_structure": "a guess, made by putting other elements into another crystal's structure, and relaxing or resizing it with learned potentials"}, "values": {"trapping_energy_eV": 0.0}, "ground_state": {"method": "r²SCAN", "program": "our DFT code", "energy_above_hull_meV_per_atom": 43, "magnetic_order": "none"}, "notes_on_the_results": {"notes": ["The supercell has 84 atoms, and its images lie 11.7 Å apart. In that cell, at one mean-value k-point, away from Γ, VASP relaxed six starting distortions with PBEsol, in which none bound the hole, and then the likeliest of them with r²SCAN. In r²SCAN, at that k-point, the undistorted cell's highest filled orbital is 68% on S and 29% on Ge, counting only what lies within spheres about the atoms.", "No self-trapped hole was found. Held on and around one Ge (one with 3 S neighbours), it costs 0.14 eV more than a free hole at the valence-band top, and is on the verge of spreading out. So the trapping energy is given as 0. A large polaron, wider than the cell, isn't ruled out.", "The remaining notes are on the crystal's structure and ground state.", "At its size, the gap in r²SCAN is typically 20 to 40% too narrow, by our tests, and can be under half the real one."]}, "run_times": {"this_property": ["Our DFT code, r²SCAN single point (28 atoms, 20 k-points): 21 s on 4 vCPUs (AMD EPYC).", "Our DFT code, r²SCAN DFPT Γ-point phonons, permittivity and Born charges with their ground state (28 atoms, 40 k-points, 176-point k-mesh for the density and further k-points of its own for the field's response): 5.3 min on 16 vCPUs (AMD EPYC).", "pydefect, finite-size charge corrections: 5 s on 4 vCPUs (Intel Xeon)."]}}